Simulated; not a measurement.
{"formula": "LaNi3In2", "space_group": "P-62m", "property": "electric field gradients and quadrupole couplings", "method": {"name": "r²SCAN", "program": "our DFT code", "known_error": "In our tests on 74 crystals, none a known magnet or with a U, 83 quadrupole couplings lay typically 10% from the measured ones, but small ones can be far off, and in four salts with nearly degenerate d orbitals Fe's Mössbauer splittings were mostly 1.6 to 3 times too large."}, "notes": ["The gradients are for atoms at rest. Vzz is the tensor's principal value of largest size. A coupling is the size of eQVzz/h, for the isotope's tabulated quadrupole moment Q (Stone, IAEA, INDC(NDS)-0833, 2021). A site's number counts its element's sites in the structure's order.", "Spin–orbit coupling is left out, which can move the gradients at and beside In. In our tests it moved some heavy elements' by next to nothing, and Bi's in Bi₂Se₃ by over half.", "The gradients are those of the magnetic state, whose order, uneven filling of the orbitals or slight distortion can give a site a gradient or an asymmetry that the structure's symmetry forbids. Where it makes a site's atoms differ, the largest is given. An NQR line leaves out the hyperfine field of that order, which would split it."], "caution": "Some of these results are doubtful; see the notes after them.", "values": {"sites": {"La1": {"Vzz_1e21_V_per_m2": 3.4, "asymmetry": 0.0, "isotope": "139La", "quadrupole_coupling_size_MHz": 16.9, "highest_NQR_line_MHz": 3.63}, "La2": {"Vzz_1e21_V_per_m2": null}, "Ni1": {"Vzz_1e21_V_per_m2": -1.09, "asymmetry": 0.58, "isotope": "61Ni", "quadrupole_coupling_size_MHz": 4.25, "highest_NQR_line_MHz": 2.24}, "Ni2": {"Vzz_1e21_V_per_m2": 3.36, "asymmetry": 0.84, "isotope": "61Ni", "quadrupole_coupling_size_MHz": 13.2, "highest_NQR_line_MHz": 7.31}, "In1": {"Vzz_1e21_V_per_m2": 9.96, "asymmetry": 0.28, "Vzz_axis": "along c", "isotope": "115In", "quadrupole_coupling_size_MHz": 186, "highest_NQR_line_MHz": 30.8}, "In2": {"Vzz_1e21_V_per_m2": 17.0, "asymmetry": 0.31, "Vzz_axis": "at right angles to c", "isotope": "115In", "quadrupole_coupling_size_MHz": 318, "highest_NQR_line_MHz": 52.5}}}, "structure": {"cell": {"a": 9.35, "c": 4.288}, "sites": [["La", "1a", 0, 0, 0], ["La", "2d", "1/3", "2/3", 0.5], ["Ni", "3g", 0.2996, 0, 0.5], ["Ni", "6j", 0.1666, 0.3541, 0], ["In", "3f", 0.5011, 0, 0], ["In", "3g", 0.728, 0, 0.5]], "relaxed_in": "r²SCAN", "starting_structure": "a calculated one from the Materials Project"}, "ground_state": {"method": "r²SCAN", "program": "our DFT code", "energy_above_hull_meV_per_atom": 39, "magnetic_order": "ferromagnetic", "kind_of_order_is_decided_in_this_method": false}, "notes_on_the_results": {"notes": ["In 10²¹ V/m², Vzz comes out as +0.16 (asymmetry 0.00) at La2. That isn't given as a value, since it changes much with the k-points.", "By Löwdin's projections, In1's p orbital along the axis of Vzz holds 0.75 electrons, and the two across it 0.86 each on average; In2's p orbital along the axis of Vzz holds 0.71 electrons, and the two across it 0.88 each on average. These counts move charge from anions to cations, so they compare only between sites with like neighbours, and to about 0.03 electron. In our tests an imbalance of under 0.2 electron followed the gradient poorly.", "The gradient at Ni1 and Ni2 is less sure than the known error says. In our repeats of gradients over 0.3 × 10²¹ V/m² that passed our other checks, our DFT code's and VASP's sizes differed by over a quarter at 17 of 48 sites of Ni and 12 of 44 of Ir, against 4% of all others.", "At La1, Ni1 and Ni2, a coarser mesh of k-points may change the gradient by up to a quarter, or by 0.04 × 10²¹ V/m² where it is small.", "Where the asymmetry is near 1, Vzz's sign and axis say little.", "The remaining notes are on the crystal's structure and ground state.", "The magnetic order is undecided, since the lowest states are too close to rank with confidence. DFT often gives a metal weak moments that the real one lacks, so this one's may not be real."]}, "run_times": {"this_property": ["Our DFT code, r²SCAN single point with electric field gradients, 2 runs (18 atoms, spin-polarised): 65 s (324 k-points) and 3.6 min (735 k-points) on 16 vCPUs.", "Our DFT code, r²SCAN single point (18 atoms, 432 k-points, spin-polarised): 5.0 min on 16 vCPUs (Intel Xeon).", "Together these used 2.6 vCPU-hours."]}}